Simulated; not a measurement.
{"formula": "NaCd(BF4)F2", "space_group": "C2", "property": "relaxed structure and formation energy", "method": {"name": "r²SCAN", "program": "dft", "known_error": "On oxides and halides in our tests, it missed measured formation enthalpies by 0.07 eV per atom and volumes by 1% on average. Its competing phases and elements may have used any of our builds. Put on one zero, their energies agreed within 0.13 meV per atom in nine of ten, but about one magnetic run in fifty ended in another state."}, "notes": ["A learned potential took the relaxation's first steps, and DFT finished it. No distortion of lower symmetry was looked for, except any that an order of spins or orbitals brings, so the crystal may be unstable against one.", "The hull is built from a list of measured and predicted phases of these elements, in the same method. Most of those were relaxed by a learned potential and then loosely by DFT, which in a few left the potential's cell as it was.", "A label such as F1 counts that element's sites, in the structure's order.", "The formation energy is relative to bcc Na, hcp Cd, α-rhombohedral B and F₂ molecules.", "Our list of phases has no other structure of this formula, so none was compared.", "The gap of a halide in r²SCAN is typically 25 to 35% too narrow, by our tests."], "values": {"formation_energy_eV_per_atom": -2.885, "energy_above_hull_meV_per_atom": 66, "cohesive_energy_eV_per_atom": 4.4, "band_gap_eV": 4.95, "gap_is_direct": false, "least_direct_gap_eV": 5.63, "density_g_per_cm3": 3.72, "volume_Å3_per_atom": 12.92, "magnetic_order": "none", "dimensions_of_bonding": 3, "is_polar": true, "nearest_neighbours_Å": {"B–F": 1.38, "Cd–F": 2.2, "Na–F": 2.27}, "neighbours": {"Na": "6 F (2 at 2.27, 2 at 2.34 and 2 at 2.38 Å) [NaF₆ trigonal prism]", "Cd": "6 F (2 at 2.20, 2 at 2.21 and 2 at 2.32 Å) [CdF₆ trigonal prism]", "B": "4 F (2 at 1.38 and 2 at 1.42 Å)", "F1 and F2": "2 Cd at 2.20 to 2.21 Å and 2 Na at 2.34 to 2.38 Å", "F3": "1 B at 1.38 Å and 1 Na at 2.27 Å", "F4": "1 B at 1.42 Å and 1 Cd at 2.32 Å (B–F–Cd 127°)"}, "shortest_distances_of_other_pairs_Å": {"Na–Cd": 3.47}, "lowest_mixture_of_other_formulas": [{"formula": "NaBF4", "space_group": "Cmcm", "share_of_atoms": 0.667, "formation_energy_eV_per_atom": -3.178, "structure_is_from": "the Materials Project"}, {"formula": "CdF2", "space_group": "Fm-3m", "share_of_atoms": 0.333, "formation_energy_eV_per_atom": -2.495, "structure_is_from": "the Materials Project"}], "energy_above_that_mixture_meV_per_atom": 66}, "structure": {"cell": {"a": 4.057, "b": 13.779, "c": 4.162, "beta": 91.54}, "sites": [["Na", "2a", 0, 0, 0], ["Cd", "2b", 0, 0.3584, 0.5], ["B", "2b", 0, 0.6639, 0.5], ["F", "2a", 0, 0.4102, 0], ["F", "2b", 0, 0.9225, 0.5], ["F", "4c", 0.1909, 0.6064, 0.7043], ["F", "4c", 0.2032, 0.7251, 0.3158]], "relaxed_in": "r²SCAN", "before_relaxation": {"source": "a calculated one from the Alexandria database", "space_group": "C2", "cell": {"a": 4.136, "b": 14.096, "c": 4.241, "beta": 92.09}, "sites": [["Na", "2a", 0, 0, 0], ["Cd", "2b", 0, 0.3578, 0.5], ["B", "2b", 0, 0.6636, 0.5], ["F", "2a", 0, 0.4087, 0], ["F", "2b", 0, 0.9218, 0.5], ["F", "4c", 0.188, 0.6066, 0.7057], ["F", "4c", 0.2027, 0.7241, 0.3201]]}}, "notes_on_the_results": {"notes": ["Through its 6 F, Na shares edges with 4 Cd, and corners with 4 Na (Na–F–Na 117 to 126°) and 2 B. Through its 6 F, Cd shares edges with 4 Na, and corners with 4 Cd (Cd–F–Cd 133 to 142°) and 2 B. Through its 4 F, B shares corners with 2 Na and 2 Cd.", "No moments survive from a start with parallel spins.", "The band gap is indirect, from the zone-boundary point k = (0.5, 0.5, −0.5) to Γ. The least direct gap lies at Γ. Here k is in the reciprocal axes of the conventional cell."]}, "run_times": {"relaxation_and_ground_state": ["The learned potential PET-MAD, first guess at the structure, which DFT may not use (9 atoms): 16 s on 4 vCPUs (AMD EPYC).", "r²SCAN single point, 2 runs (9 atoms): 13 s (72 k-points, spin-polarised) and 24 s (336 k-points) on 4 vCPUs (Intel Xeon).", "r²SCAN relaxation (9 atoms, 72 k-points, 4 steps): 13 s on 4 vCPUs (Intel Xeon).", "r²SCAN single point with band energies, 2 runs (9 atoms, 72 k-points): 12 s (bands at 27 k-points) and 33 s (bands at 173 k-points) on 4 vCPUs (Intel Xeon).", "Together these used 7.4 vCPU-minutes."]}}